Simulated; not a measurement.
{"formula": "Sr3Au2Zn2P4", "space_group": "P-3m1", "property": "Bader charges", "method": {"name": "r²SCAN, with Bader's analysis of the density", "program": "our DFT code", "known_error": "In our tests on over 100 crystals, our DFT code's and VASP's mean charges of an element differed by 0.01 e in the median, and by about 0.3 e at most, in perchlorates, where our DFT code's match a calculation with all the electrons."}, "notes": ["Sites are numbered by element in the order of the structure's list, and are given only where an element's atoms differ by 0.05 e or more.", "A Bader charge is not an oxidation state: in a salt it's usually smaller, and in an alloy it also counts how the atoms share the space.", "Our own script averages the atoms' charges, and gives any maximum of the density on a bond between two like atoms of a non-metal or metalloid to those atoms.", "Electrons between the atoms, as in an electride, count as an atom's unless the density has a maximum there.", "The values leave out spin–orbit coupling."], "caution": "The crystal's structure or ground state is in some doubt; see the notes after the results.", "values": {"mean_charges_e": {"Sr": 1.46, "Au": -0.65, "Zn": 0.62, "P": -1.08}, "charges_of_unlike_sites_e": {"P1": -1.34, "P2": -0.81}, "mean_basin_volumes_Å3": {"Sr": 18.4, "Au": 25.4, "Zn": 15.6, "P": 26.6}}, "structure": {"cell": {"a": 4.255, "c": 15.543}, "sites": [["Sr", "1a", 0, 0, 0], ["Sr", "2c", 0, 0, 0.2773], ["Au", "2d", "1/3", "2/3", 0.1388], ["Zn", "2d", "1/3", "2/3", 0.5582], ["P", "2d", "1/3", "2/3", 0.3996], ["P", "2d", "1/3", "2/3", 0.8613]], "relaxed_in": "r²SCAN", "starting_structure": "a calculated one, made by putting other elements into a structure from the Materials Project or the Crystallography Open Database and relaxing it with the learned potential PET-OMat"}, "ground_state": {"method": "r²SCAN", "program": "our DFT code", "energy_above_hull_meV_per_atom": 21, "magnetic_order": "none"}, "notes_on_the_results": {"notes": ["The remaining notes are on the crystal's structure and ground state.", "The ground state's bands, in r²SCAN, touch or overlap only slightly, and that functional can close a real gap."]}, "run_times": {"this_property": ["Our DFT code, r²SCAN single point with Bader charges (11 atoms, 450 k-points): 30 s on 4 vCPUs (AMD EPYC)."]}}